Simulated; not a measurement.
{"formula": "Bi2MnTe4", "space_group": "R-3m", "property": "relaxed structure and ground state", "method": {"name": "revPBE", "program": "dft", "in_general": "The crystal is relaxed with density functional theory in a plane-wave PAW code, using revPBE, a GGA functional, with spin. DFT starts from a learned potential's guess (PET-MAD or PET-OMat) where that lies near the starting structure, and from the starting structure too where the guess goes far. A few collinear magnetic orders are tried wherever a moment survives, and the relaxation keeps the starting symmetry unless such an order lowers it. All this is at 0 K, for perfectly ordered crystals, without zero-point energy, spin–orbit coupling, a Hubbard U or long-range dispersion forces.", "caveats": ["Spin–orbit coupling, which is left out, may narrow or close this gap. In our tests on 266 insulators with bismuth, pooled over methods from PBE and r²SCAN to hybrids and G₀W₀, it took 0.45 eV off the gap in the median, and up to 1.7."]}, "caution": "Some of these results are doubtful; see the notes after them.", "structure": {"cell": {"a": 4.384, "c": 52.08}, "sites": [["Bi", "6c", 0, 0, 0.4048], ["Mn", "3a", 0, 0, 0], ["Te", "6c", 0, 0, 0.1048], ["Te", "6c", 0, 0, 0.3038]], "relaxed_in": "revPBE", "starting_structure": "a measured one from the Crystallography Open Database", "before_relaxation": {"space_group": "R-3m", "cell": {"a": 4.334, "c": 40.91}, "sites": [["Bi", "6c", 0, 0, 0.4249], ["Mn", "3a", 0, 0, 0], ["Te", "6c", 0, 0, 0.1333], ["Te", "6c", 0, 0, 0.2944]]}}, "values": {"volume_Å3_per_atom": 41.28, "density_g_per_cm3": 5.65, "formation_energy_eV_per_atom": -0.23, "band_gap_eV": 0.77, "least_direct_gap_eV": 0.97, "magnetic_order": "antiferromagnetic", "net_spin_moment_μB_per_formula_unit": 0.0, "largest_atomic_spin_moment_μB": 4.33}, "measured": ["The calculation began from the structure of COD 7210230 (Lee et al., CrystEngComm, 2013, doi:10.1039/c3ce40643a)."], "notes_on_the_results": {"notes": ["Relaxed Bi₂MnTe₄: space group R-3m, 7 atoms in the primitive cell, 41.28 Å³ per atom, 5.65 g/cm³", "Neighbours: Bi has 6 Te (3 at 3.07 and 3 at 3.34 Å) [BiTe₆ octahedron, angles 82 to 93°]. Mn has 6 Te at 2.96 Å [MnTe₆ octahedron, angles 85 to 95°]. Te1 has 3 Bi at 3.07 Å. Te2 has 3 Mn at 2.96 Å and 3 Bi at 3.34 Å.", "The strongest bonds, judged by their lengths, form layers, and the shortest contact between those is Te–Te at 6.92 Å.", "DFT ends in this structure both from the starting structure and from a learned potential's guess.", "Formation energy: −0.230 eV per atom, from rhombohedral Bi (space group R-3m), α-Mn (space group I-43m, taken as ferrimagnetic, unlike the real metal) and trigonal Te (space group P3_121).", "Magnetism: antiferromagnetic, with no net moment. Spins are opposed in 2/3 of the Mn–Mn pairs at 4.38 Å. The spins form alternating (101) layers, 3.8 Å apart. The moments within atomic spheres, whose radii are about 0.4 of each atom's shortest bond and so grow with it, are Mn ±4.33 μB.", "This is the lowest state found from seven collinear starts. On the structure relaxed from parallel spins, rougher runs with fewer k-points give the states these energies in meV per Mn, by the share of Mn–Mn pairs that are opposed: this order (2/3 at 4.38 Å and 1/3 at 17.55 Å), −6.9; 2/3 at 4.38 Å and 2/3 at 17.55 Å, −6.8; none at 4.38 Å and all at 17.55 Å, 0.0; parallel, 0. With each relaxed and with the full k-points, this state lies 7.6 meV per Mn below parallel spins.", "By our own fit to the orders' energies, the Mn–Mn pairs at 4.38 Å favour opposed spins, yet this order has 1/3 of them parallel. So a non-collinear order, which this search leaves out, may be lower.", "This order shifts atoms by up to 0.01 Å, which is averaged out in the structure above. Before that averaging, Mn has 6 Te (4 at 2.95 and 2 at 2.98 Å).", "Band gap (revPBE): 0.77 eV, indirect. The least direct gap is 0.97 eV. That is in the zone of the magnetic cell, which is twice as large as the crystal's primitive cell and folds its bands. Spin–orbit coupling, which is left out, may narrow or close this gap. In our tests on 266 insulators with bismuth, pooled over methods from PBE and r²SCAN to hybrids and G₀W₀, it took 0.45 eV off the gap in the median, and up to 1.7."], "on_the_method": {"caveats": ["By our own fit to the orders' energies, the Mn–Mn pairs at 4.38 Å favour opposed spins, yet this order has 1/3 of them parallel. So a non-collinear order, which this search leaves out, may be lower.", "Its layers, chains or molecules are all but unbound in this functional, so its volume probably depends on where the relaxation stopped."]}}, "run_times": {"this_calculation": ["revPBE single point, 14 runs (spin-polarised): from 8 s (7 atoms, 64 k-points, light settings) to 44 s (7 atoms, 200 k-points) on 4 vCPUs (Intel Xeon), summing to 5.2 min.", "revPBE single point, 2 runs (14 atoms, spin-polarised, light settings): 7 s (100 k-points) and 8 s (64 k-points) on 16 vCPUs (AMD EPYC).", "revPBE relaxation, 5 runs (7 atoms, spin-polarised): from 23 s (49 k-points, 2 steps) to 3.9 min (100 k-points, 17 steps) on 4 vCPUs (Intel Xeon), summing to 9.0 min.", "revPBE relaxation, 3 runs (spin-polarised): from 9 s (7 atoms, 200 k-points, 2 steps) to 54 s (14 atoms, 100 k-points, 5 steps) on 16 vCPUs (AMD EPYC), summing to 82 s.", "revPBE single point with band energies, 2 runs (14 atoms, 100 k-points, spin-polarised): 22 s (bands at 33 k-points) and 44 s (bands at 99 k-points) on 16 vCPUs (AMD EPYC).", "Together these used 1.7 vCPU-hours."]}}